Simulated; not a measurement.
{"film": "amorphous In–Ga oxide (In:Ga = 1:2)", "defect": "one N in place of an O", "series": "N atoms in place of O in amorphous In–Ga oxide (In:Ga = 1:2), from site to site", "method": "Plane-wave PAW DFT in our DFT code, at the one k-point (¼, ¼, ¼) and at the film's own fixed lattice. r²SCAN found the structures, with the middle of a smooth cutoff at 330 eV in the searches and then at 540 eV. HSE06, DD-PBE0 and HISS are single points at those structures, at 510 eV. DD-PBE0 has 1/ε∞ = 0.284 of exact exchange, by the film's calculated ε∞, and HISS is a double range-separated hybrid. An even number of electrons was relaxed without spin, and then tested for a lower magnetic state in r²SCAN, but not in the hybrids. \"HSE06, relaxed\" is no single point, but has each structure converged again in HSE06. At each charge DFT relaxed starting structures about the site. Where a first round of those gave a form of the wanted sort, with an even number of electrons, a learned potential proposed more. The lowest form of that sort was taken, which needn't be the lowest in the cell. Where hops were searched, it then settled, step by step, into any lower minimum that it reaches with its charge kept, either over less than 0.2 eV or, if that minimum is no hop away, by a way no higher than its lowest hop. The film wasn't annealed about it. At −1 it's the ion N³⁻ at the chosen O's site, or within 2.5 Å of it. At 0 that N has one hole, and at +1 it's bonded to a neighbouring O, wherever the two then lie. A lone N with two holes, or one that is bonded to several O, wasn't searched. A single hole counts as trapped if two atoms have at least 0.45 of its spin in r²SCAN, by Hirshfeld's moments. r²SCAN tends to spread a hole, and to distort the film too little about it. It may find none where a hybrid would, and the hybrids' single points may bind one too weakly. That, or a missed form, would make the correlation energy U too low. A formation energy has the Fermi level at the same method's conduction edge, counts N from ½N₂ and O from ½O₂ at rest, and has Kumagai and Oba's correction for a charge's images. A level (q/q′) is the Fermi level at which those charges' lowest forms tie. Unless they say otherwise, levels are counted from the same method's conduction edge in the perfect cell, with its atoms at rest, so a positive one is in the band. The valence edge is that cell's highest filled level, and a level under it means that the holes would rather be in the band. Two charges' forms may lie at different places, and what is calculated from both then includes the energy of that move. The edges are from a 2×2×2 mesh through Γ. Electrons that spread over more than a quarter of the atoms are the band's, and give no value. Atoms' charges and spins, lengths and harmonic wavenumbers are r²SCAN's, the last with all but the defect's own atoms held. A free energy adds the ideal gases, those atoms' modes and an O₂'s spin states, less the chosen O's three modes for each O of the film that those atoms include or replace, and no other change in the film's vibrations or edges. To see whether the glass itself had relaxed, each of r²SCAN's forms was undone and relaxed, which can miss a gain. A form one hop away wasn't, and may include one. It's the end of a hop that was recorded, and others may end lower. In, Ga and Zn count as bonded to O, F or N within 2.65, 2.35 and 2.5 Å, and to Cl within 0.35 more. Two anions are bonded within 2.1 Å, or 2.3 with Cl. A metal's count of O leaves out an added O₂. Its bond to O is broken or made if it passes that length by 0.15 Å on both sides. Coordinates are in Å from the middle of the defect's anions, or from the O that has most of a lone hole, as are a form's distances to the chosen site and to other forms. The film's change leaves out any atom that is added or taken out, with its bonds.", "film's_making": "The film is modelled by 8 cubic, periodic and stoichiometric cells of 180 atoms, with no surface and no hydrogen of their own. A learned potential cooled each from a melt, at 10 K/ps from 1,900 to 700 K, at no pressure. r²SCAN relaxed the cells to zero pressure, though a cube keeps a shear stress of about 1 GPa, and aged them: it put a vacancy (neutral, and +2) or a proton at each O, or a hydride beside each metal atom, relaxed, undid that and relaxed again, and kept any form that was over 0.04 eV lower with no O–O or metal–metal bond. A wider search can still find lower ones. A sputtered or ALD film isn't made so, and its structure may differ.", "known_errors": "At 30 sites of ten such defects in three compositions, r²SCAN's search was repeated with up to twice the starts and other random shakes. Of their 55 forms, 51 kept their energy within 0.05 eV. The other four differed by 0.3 to 0.5 eV (20 to 35% of r²SCAN's mean gap), two each way, so a search can miss a lower form. In cells four times as large, relaxed again in r²SCAN at the lower cutoff and with no new search, 55 formation energies moved by 0.13 eV, and 39 levels by 0.12 (root mean squares; both about 9% of that gap). Those of charged added O, of two holes and of two trapped electrons moved by up to 0.5. At the same structures, 16 r²SCAN levels differed in VASP by 0.04 eV, and 47 formation energies by 0.08 (root mean squares; 3 and 6% of that gap). From each method's conduction edge, 27 two-electron levels of added O, and of N, F or Cl in an O's place, lay on average 0.60 eV higher in r²SCAN than in the RPA with G₀W₀'s edge, and 0.42 higher in HSE06 (20 and 14% of G₀W₀'s gap). DD-PBE0's and HISS's differed from the RPA's by 2 and 4% of it (root mean squares).", "lab_check": "No energy or level of this defect in an amorphous film was compared with a measurement, so those and their trends with composition are unchecked. In crystals, the enthalpies of making Zn₃N₂, GaN and InN from their metals' oxides and N₂, with O₂ given off, were compared with measured ones, at 298 K and with r²SCAN's harmonic modes. HSE06's were 8% too low (0.39 eV for each N; a root mean square), which misses our bar of 0.2 eV, DD-PBE0's 8%, r²SCAN's 6% and HISS's 3%. HSE06's changes between metals were off by 22% of the measured changes, within our bar of 50%. In crystalline ZnO, the (0/−1) level's depth under the conduction edge was compared with a measured optical threshold. HSE06's was 45% too shallow (0.95 eV), which misses our bar of 0.3 eV, r²SCAN's 72%, DD-PBE0's 30% and HISS's 27%, though a threshold can overstate a level's depth. There HSE06 puts most of the neutral form's hole on N, as is observed. The level's change between oxides is unchecked. HSE06's gap of amorphous InGaZnO₄ is 21% under measured ones, and DD-PBE0's and HISS's are 8 to 9% over.", "cell": {"atoms": "In24 Ga48 O108", "side_Å": 12.97, "film's_density_g/cm³": 5.82}, "site": "cell 3, site 164 (InGa2), an O that was chosen at random, apart from its cell's others", "that_O_in_the_perfect_film": {"its_metals_(and_how_many_O_each_has)": "Ga at 1.94 Å (5 O), Ga at 1.97 Å (5 O), In at 2.19 Å (6 O)", "Bader_charge_e": -1.31, "electron's_potential_energy_over_the_mean_at_O_eV": 0.69, "atoms_within_3.5_Å_of_it_xyz": "O 0.00 0.00 0.00; Ga 1.28 0.43 1.40; Ga -0.41 1.88 -0.41; In 0.98 -1.27 -1.49; O 1.10 2.16 0.78; O 0.30 -0.77 2.57; Ga -1.52 -1.28 1.84; O 2.65 -0.05 -1.22; O -2.33 1.67 -0.78; O -0.79 -2.43 -1.53; O -2.15 0.55 1.99; O 2.77 -0.94 1.28; O 0.16 2.40 -2.12; O 0.16 -0.47 -3.29; O 1.33 -3.07 -0.03; O -2.79 -1.97 0.59"}, "cell's_gap_eV": {"r²SCAN": 1.88, "HSE06": 2.96, "DD-PBE0": 3.99, "HISS": 3.95, "HSE06, relaxed": 3.03}, "calculated_static_permittivity_in_the_correction": 12.8, "charges": [{"charge": "+1", "starting_structures": "33", "it_is": "N bonded to an O", "bonds": ["O–N at 1.514 Å"], "its_anions": [{"atom": "O", "its_metals_(and_how_many_O_each_has)": "Ga at 1.95 Å (6 O), In at 2.09 Å (5 O)", "Bader_charge_e": -0.89}, {"atom": "N", "its_metals_(and_how_many_O_each_has)": "Ga at 1.88 Å (3 O), Ga at 1.88 Å (3 O), In at 2.48 Å (5 O)", "Bader_charge_e": -0.97}], "from_the_chosen_site_Å": 2.65, "film's_change": {"furthest_move": "O by 0.83 Å", "move_over_0.5_Å": "4 O and 1 Ga", "bonds_broken": "1 In–O and 3 Ga–O", "bonds_made": "1 In–O and 3 Ga–O"}, "atoms_within_3.5_Å_xyz": "O 0.21 -0.33 0.65; N -0.21 0.33 -0.65; Ga -2.06 -0.02 -0.67; In 1.08 -1.78 -0.58; Ga 1.15 1.60 -0.89; Ga 0.89 0.63 2.20; O 2.57 0.03 -1.03; O -0.96 -2.47 -0.82; O 2.12 1.86 0.75; O -0.50 1.99 2.21; O -2.86 -0.82 0.80; O 2.48 -0.48 2.12; O -0.27 -0.40 3.27; O -2.80 1.72 -0.48; Ga 3.33 0.33 0.65", "its_own_atoms'_wavenumbers_cm⁻¹": [845, 811, 546, 358, 284, 244], "highest_filled_Kohn–Sham_level,_where_it's_over_the_valence_edge_and_lies_at_the_defect,_from_the_conduction_edge_eV": {"r²SCAN": -1.08, "HSE06": -2.06, "DD-PBE0": -3.08, "HISS": -3.01, "HSE06, relaxed": -2.02}, "formation_energy_eV": {"r²SCAN": 5.77, "HSE06": 5.92, "DD-PBE0": 6.4, "HISS": 6.59, "HSE06, relaxed": 5.94}, "of_which_the_images'_correction_in_r²SCAN_eV": 0.1, "to_add_for_a_free_energy_eV": {"against": "1 bar of N₂ and 0.2 bar of O₂", "100 °C": -0.05}}, {"charge": "0", "starting_structures": "8, of which 1 shared their charge with a band, or had no bond to hold it", "its_anions": [{"atom": "N", "its_metals_(and_how_many_O_each_has)": "Ga at 1.96 Å (4 O), Ga at 1.97 Å (4 O), In at 2.19 Å (5 O)", "Bader_charge_e": -1.16, "spin": 0.78}], "atoms_with_at_least_0.1_of_the_hole's_spin": [{"atom": "N", "its_metals_(and_how_many_O_each_has)": "Ga at 1.96 Å (4 O), Ga at 1.97 Å (4 O), In at 2.19 Å (5 O)", "Bader_charge_e": -1.16, "spin": 0.78, "is_the_defect's_own_atom": true}], "from_the_chosen_site_Å": 0.2, "film's_change": {"furthest_move": "In by 0.12 Å"}, "atoms_within_3.5_Å_xyz": "N 0.00 0.00 0.00; Ga 1.15 0.35 1.55; Ga -0.53 1.87 -0.31; In 0.88 -1.40 -1.43; O 1.04 2.11 0.89; O 2.56 -0.18 -1.13; O 0.15 -0.91 2.69; Ga -1.68 -1.46 2.04; O -2.48 1.61 -0.67; O -0.93 -2.54 -1.41; O -2.27 0.39 2.10; O 0.01 2.36 -2.05; O 2.66 -1.06 1.41; O 0.04 -0.59 -3.24; O 1.21 -3.20 0.07", "formation_energy_eV": {"r²SCAN": 4.71, "HSE06": 4.74, "DD-PBE0": 4.74, "HISS": 4.78, "HSE06, relaxed": 4.75}}, {"charge": "−1", "starting_structures": "25", "it_is": "a nitride ion", "its_anions": [{"atom": "N", "its_metals_(and_how_many_O_each_has)": "Ga at 1.97 Å (4 O), Ga at 1.99 Å (4 O), Ga at 2.06 Å (5 O), In at 2.20 Å (5 O)", "Bader_charge_e": -1.59}], "from_the_chosen_site_Å": 0.28, "film's_change": {"furthest_move": "Ga by 0.39 Å"}, "atoms_within_3.5_Å_xyz": "N 0.00 0.00 0.00; Ga 1.40 0.54 1.28; Ga -0.30 1.89 -0.53; Ga -1.26 -0.96 1.32; In 1.05 -1.11 -1.58; O 1.26 2.28 0.60; O 0.51 -0.68 2.54; O -2.08 0.77 1.80; O -2.25 1.89 -0.95; O -0.59 -2.46 -1.78; O 2.79 0.08 -1.36; O -2.67 -1.77 0.31; O -0.57 -2.84 1.45; O 2.94 -0.84 1.17; O 1.49 -3.00 -0.15; O 0.29 2.49 -2.23; Ga -0.36 -3.42 -0.30; O 0.27 -0.35 -3.43; In 1.48 -2.51 1.91", "its_own_atoms'_wavenumbers_cm⁻¹": [588, 560, 509], "highest_filled_Kohn–Sham_level,_where_it's_over_the_valence_edge_and_lies_at_the_defect,_from_the_conduction_edge_eV": {"r²SCAN": -1.04, "HSE06": -1.92, "DD-PBE0": -2.91, "HISS": -2.74, "HSE06, relaxed": -2.01}, "formation_energy_eV": {"r²SCAN": 4.19, "HSE06": 3.97, "DD-PBE0": 3.57, "HISS": 3.82, "HSE06, relaxed": 3.93}, "of_which_the_images'_correction_in_r²SCAN_eV": 0.11, "to_add_for_a_free_energy_eV": {"against": "1 bar of N₂ and 0.2 bar of O₂", "100 °C": -0.05}}], "between_the_charges'_forms_in_r²SCAN_Å": {"+1 and 0": 2.8, "+1 and −1": 2.4, "0 and −1": 0.5}, "levels_from_the_conduction_edge_eV": {"(+1/−1)": {"r²SCAN": -0.79, "HSE06": -0.98, "DD-PBE0": -1.41, "HISS": -1.39, "HSE06, relaxed": -1.01}, "(+1/0)": {"r²SCAN": -1.07, "HSE06": -1.18, "DD-PBE0": -1.66, "HISS": -1.81, "HSE06, relaxed": -1.19}, "(0/−1)": {"r²SCAN": -0.52, "HSE06": -0.78, "DD-PBE0": -1.16, "HISS": -0.96, "HSE06, relaxed": -0.82}}, "those_levels_over_the_valence_edge_eV": {"(+1/−1)": {"r²SCAN": 1.09, "HSE06": 1.98, "DD-PBE0": 2.58, "HISS": 2.57, "HSE06, relaxed": 2.02}, "(+1/0)": {"r²SCAN": 0.81, "HSE06": 1.78, "DD-PBE0": 2.34, "HISS": 2.14, "HSE06, relaxed": 1.84}, "(0/−1)": {"r²SCAN": 1.36, "HSE06": 2.18, "DD-PBE0": 2.83, "HISS": 2.99, "HSE06, relaxed": 2.21}}, "correlation_energy_U,_the_second_electron's_level_less_the_first's_eV": {"r²SCAN": 0.55, "HSE06": 0.4, "DD-PBE0": 0.49, "HISS": 0.85, "HSE06, relaxed": 0.37}, "stablest_of_these_charges_at_the_conduction_edge,_before_any_hop": {"r²SCAN": "−1", "HSE06": "−1", "DD-PBE0": "−1", "HISS": "−1", "HSE06, relaxed": "−1"}, "those_methods_agree_on_it": true, "formation_energy_of_this_site's_bare_vacancy,_before_any_settling_elsewhere,_by_charge_eV": {"+2": {"r²SCAN": 2.43, "HSE06": 2.55, "DD-PBE0": 3.43, "HISS": 3.47, "HSE06, relaxed": 2.62}, "0": {"r²SCAN": 4.02, "HSE06": 3.74, "DD-PBE0": 3.78, "HISS": 4.0, "HSE06, relaxed": 3.74}}, "energy_of_filling_it_from_½N₂,_with_electrons_at_the_conduction_edge_eV": {"from charge 0 to −1": {"r²SCAN": 0.17, "HSE06": 0.22, "DD-PBE0": -0.21, "HISS": -0.19, "HSE06, relaxed": 0.19}, "from charge +2 to −1": {"r²SCAN": 1.76, "HSE06": 1.41, "DD-PBE0": 0.14, "HISS": 0.35, "HSE06, relaxed": 1.31}}, "repeats": [{"method": "Exact exchange with RPA correlation in our DFT code, on r²SCAN's orbitals, with a screening cutoff of 200 eV and at the same k-point and structures. The program warns of so coarse a mesh, but in one InGaZnO₄ cell a 2×2×2 one moved a level and two barriers of vacancies or H by under 0.01 eV (about 1% of a barrier). The gap and the edge are G₀W₀'s, on r²SCAN, with a 2×2×2 mesh and a screening cutoff of 100 eV, and the images' correction is r²SCAN's.", "cell's_gap_eV": 3.41, "level_(+1/−1)_from_the_conduction_edge_eV": -1.44}], "note_on_the_runs": "A run of rough relaxations has up to four, with the time of all and the steps of the longest.", "run_times": ["rough r²SCAN relaxations of a search, in our DFT code, 33 runs (180 atoms): 96 to 1,428 s each on 4 vCPUs (AMD EPYC, Intel Xeon).", "relaxations with a learned potential, and not DFT, 2 runs (180 atoms): 7 to 8 s each on one shared H100.", "r²SCAN relaxation and single point, in our DFT code, 4 runs (180 atoms): 154 to 1,177 s each on 8 vCPUs (AMD EPYC, Intel Xeon).", "single points in HSE06, DD-PBE0, HISS, with the search for lower states, in our DFT code, 3 runs (180 atoms): 44 to 109 s each on one H100.", "HSE06 relaxation and single point, in our DFT code, 3 runs (180 atoms): 29 to 44 s each on one H100.", "r²SCAN force constants by finite differences, in our DFT code, 3 runs (180 atoms): 252 to 454 s each on 8 vCPUs (AMD EPYC, Intel Xeon).", "the molecule N₂ in each method, with its modes, in our DFT code (2 atoms): 132 s on 8 vCPUs (AMD EPYC).", "the molecule O₂ in each method, in our DFT code (2 atoms): 44 s on one H200.", "single point with r²SCAN, then GW, in our DFT code (180 atoms): 54 s on one H100.", "single point with r²SCAN, then the RPA, in our DFT code, 2 runs (180 atoms): 97 to 98 s each on one H100.", "rough r²SCAN relaxations of a search, in our DFT code (180 atoms): 57 s on 8 vCPUs (AMD EPYC).", "single points in HSE06, DD-PBE0, HISS, with the search for lower states, in our DFT code (180 atoms): 37 s on one H200.", "HSE06 relaxation and single point, in our DFT code (180 atoms): 19 s on one H200.", "single points in r²SCAN, HSE06, DD-PBE0, HISS, with the search for lower states, in our DFT code (180 atoms): 122 s on one H200.", "single points in HSE06, with the search for lower states, in our DFT code (180 atoms): 35 s on one H200."]}